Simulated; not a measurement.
{"title": "H₂O breaking the Ge–Ge back bond of (*Ge)₂Ge(OH)₂, on Ge(111), with one H on each top Ge atom (after 1 H₂O)", "sort": "cleavage of a back bond", "process": "chemical etching, by neutral molecules or atoms in a vacuum, with no ions, light or solvent", "equation": "(*Ge)₂Ge(OH)₂ + H₂O(g) → (*Ge)Ge(OH)₃ + *GeH", "notation": "A star marks an atom that is bound to the rest of the solid, a dot a dangling bond, and (g) one molecule or atom in the gas.", "surface": "Ge(111), with one H on each top Ge atom. On the reacting Ge atom, OH took the place of H. The surface had already been through (*Ge)₃Ge(OH) + H₂O(g) → (*Ge)₂Ge(OH)₂ + *GeH. Each earlier step gave the lowest such product that a search found, whatever its barrier.", "molecules": ["H₂O, water"], "series": [{"series": "A molecule breaks one of a surface atom's bonds (the proton's relay: none; the surface: Ge(111), with one H on each top Ge atom; the site: 1; the bond: to *Ge (a back bond); the atom's end groups: (OH)₂; the atom's bonds to the solid: 2; the earlier steps: 1 × H₂O)", "what_changes": "the etchant", "here": "H₂O"}, {"series": "A molecule breaks one of a surface atom's bonds (the etchant: H₂O; the surface: Ge(111), with one H on each top Ge atom; the site: 1; the bond: to *Ge (a back bond); the atom's end groups: (OH)₂; the atom's bonds to the solid: 2; the earlier steps: 1 × H₂O)", "what_changes": "the proton's relay", "here": "none"}, {"series": "A molecule breaks one of a surface atom's bonds (the etchant: H₂O; the proton's relay: none; the atom's end groups: (OH)₂; the atom's bonds to the solid: 2; the earlier steps: 1 × H₂O; the kind of bond: one to the solid)", "what_changes": "the surface and its site, and where an atom has unlike bonds the one that breaks", "here": "Ge(111), with one H on each top Ge atom; site 1; (*Ge)₂Ge(OH)₂; bond to *Ge (a back bond)"}, {"series": "A molecule breaks one of a surface atom's bonds (the etchant: H₂O; the proton's relay: none; the surface: Ge(111), with one H on each top Ge atom; the site: 1; the atom's end groups at first: (OH); the kind of bond: one to the solid; the earlier steps' gas: H₂O)", "what_changes": "the number of earlier steps on that atom", "here": "1, (*Ge)₂Ge(OH)₂, bond to *Ge (a back bond)"}], "method": {"slab": "The slab was cut from the bulk crystal, with 3 bilayers and an H-capped back. The lowest bilayer and its H are held. For this record DFT relaxed all but the 27 held atoms of the slab's 76 (Ge₅₄H₂₀O₂), in a periodic cell of 12.00 by 12.00 Å at 120° (1.25 nm²) that is 27.5 Å high. The cell's sides and the held atoms' places were set beforehand, with our DFT code, another plane-wave PAW code.", "dft": "Plane-wave PAW DFT in VASP 6.6.1, with a cutoff of 500 eV, a 2×2 mesh of k-points shifted from Γ by 0.5 and 0.5 of a step, Gaussian smearing of 0.01 eV and a dipole correction. Each gas is one molecule in a box, at the same cutoff. The PAW datasets are VASP's Ge_GW, Ge_d, H_GW and O_GW_new, whose projectors are applied in real space on slabs. Of an element's two, the one with the d shell as valence is for its atoms in the bonds that the search named, those that leave, those bound to N, O or F before the step, and a gas's. Structures were converged on r²SCAN+rVV10's own forces, to 0.045 eV/Å unless a doubt says otherwise, by our optimiser, in which a learned potential only chooses the next point. Each energy is then a single point from a fresh start, with its total moment held at a whole number. Where a closed shell on a slab had orbitals that polarise easily, or a narrow gap, a start with opposed moments was tried too, and a triplet if that won, if the gap was narrow or, in r²SCAN+rVV10, if one atom had filled and empty levels close together. A molecule with a small gap was tried at other total moments. Other methods began from r²SCAN+rVV10's moments, and on a slab kept an open shell's total. The lowest state is given, and that search can miss a lower one. The values in HSE06-D3(BJ), rev-vdW-DF2 and RPBE are such single points on r²SCAN+rVV10's structures, and not those methods' own minima or saddles. RPBE has no dispersion term, so can put a state that dispersion binds, as it does a large adsorbed molecule, far too high. Short launches in RPBE start each run, seed its spins, and print the charges of r²SCAN+rVV10's orbitals, which they then hold still. Their energies and forces, of which VASP can warn, aren't used. HSE06's exact exchange is on VASP's coarser grid (PRECFOCK = Fast), which by an estimate puts about 1% of such cases off by 0.02 to 0.05 eV, or over 10% of a small value.", "search": "Paths were searched with the potential PET-MAD (PET-MAD-S 1.6, learned from r²SCAN without spin), with D3(BJ) added. From 2 choices of reacting atoms it relaxed 105 poses with the bonds half made, tried to climb from 11 of them to saddles, and drove the bonds from 10 other starts, and found 17 paths, repeats included. 5 of the lowest paths were then tried in DFT. The record gives one that runs downhill from the gas if there is one, and otherwise the lowest, preferring those without side reactions. Each saddle has a negative curvature in DFT, and was followed down on both sides. A lower path, or another reaction altogether, may exist. Any barrier between the gas and the path's start wasn't searched for in DFT. Beside those counts, a second search from 30 new starts, with another learned potential, offered DFT two further paths. The lowest product was also sought by a second search, from new starts.", "clusters": "A value “on a cluster” is the slab's in HSE06-D3(BJ), plus the named method's less HSE06-D3(BJ)'s on H16Ge6O3, which is cut from each structure around the reacting atoms, with H on its 10 cut bonds. A gas is its own cluster. Those runs are PySCF's, all-electron and scalar-relativistic (X2C), with density fitting and no counterpoise correction. The functionals are in x2c-TZVPPall with added diffuse functions, and the VV10 and rVV10 terms are evaluated on densities that were converged without them. Whatever the cluster leaves out, such as most of a molecule's binding by dispersion, stays the hybrid's. As a test of the cut, the change from r²SCAN+rVV10 to HSE06-D3(BJ) in the barrier differs by 0.02 eV between cluster and slab, or 1% of that value. In six steps of deposition, ωB97M-V's values on a cluster lay a mean 0.07 eV (6%) from its values on the whole slab in our DFT code, mostly binding more, and 0.19 eV (25%) for one adsorption.", "zero_point_terms": "They are harmonic, from the vibrations of 15 atoms at and around the reacting bonds, with all the others held. DFT's are from central differences of 0.03 Å, which soften the turning of an X–H, so that a free H₂'s or HF's reads up to about 200i cm⁻¹. "}, "known_errors": ["Where 17 saddles from the same search were set against experiments, mostly for small molecules on silicon and metals, r²SCAN+rVV10's energy from the gas was off by 0.38 eV on average (70% of their mean size), and too low in 16. Against seven measured activation energies of eliminations from silanes, halodisilanes and germanes in the gas, r²SCAN+rVV10 with zero-point terms was off by 0.18 eV on average (8%), and missed our mark on the changes between like reactions (0.28 eV off, or about 100% of their mean size). On those molecules ωB97M-V (7%) and CCSD(T) (5%) met our marks. The highest step of one atom's removal didn't predict the measured activation energies of eight whole etches of Si and SiO₂, and missed our mark. Three of those, all by halogens or their atoms, had a stage for which no path to a stable product was found, and the other five were off by 0.8 eV on average (about 80%). These checks, and any counts of repeated searches, are from calculations in our DFT code, another code. The quickest 26 of 28 steps that were searched afresh in both codes had the same sort of outcome, though in one a search found only a part of the path. Their r²SCAN+rVV10 barriers and other energies differed by a mean 0.018 eV (under 2%), and by at most 0.05 eV but for two reaction energies (0.13 and 0.28 eV), whose searches probably found different products. The other 2 weren't compared.", "In a random 44 steps with a whole barrier, a harder search from another seed moved that by a mean 0.04 eV (3%), and lowered no highest saddle by over 0.05 eV, but in two it found only a barrier 0.3 or 0.5 eV (5 or 48%) higher. Of eight with a partial or stray path, it lowered one by 1.05 eV (75% of those barriers' mean). Of 11 with no barrier, it gave a saddle in one. ", "Energies are electronic ones, extrapolated to no smearing, with no zero-point, thermal or entropy terms and no spin–orbit coupling. They hold for this slab and coverage, and the slab's size wasn't varied for this case.", "A surface that earlier steps prepared may not be in its lowest form. "], "reacting_bonds": {"mechanism_searched": "The reacting Ge atom gains OH, and the Ge atom from which it parts gains H.", "site_and_mechanism": "directly", "bonds_to_form": ["Ge46–O77", "Ge37–H78"], "bonds_to_break": ["O77–H78", "Ge46–Ge37"]}, "outcome": "One saddle was found on the path.", "values": [{"quantity": "barrier", "definition": "The energy of the saddle less that of the adsorbed complex. The path itself starts 0.24 eV above the latter, and no barrier between those two was calculated.", "eV": {"r²SCAN+rVV10": 1.56, "HSE06-D3(BJ)": 1.71, "rev-vdW-DF2": 1.54, "RPBE": 1.72, "ωB97M-V on a cluster": 1.72}, "agreement": "The slab's 3 methods with dispersion span 0.17 eV, or 11% of r²SCAN+rVV10's value.", "zero_point_term_to_add_eV": {"r²SCAN+rVV10": -0.16}}, {"quantity": "saddle's energy from the gas", "definition": "The energy of the saddle less that of the reactants apart. It's negative where the saddle lies below the gas's level.", "eV": {"r²SCAN+rVV10": 1.07, "HSE06-D3(BJ)": 1.24, "rev-vdW-DF2": 1.07, "RPBE": 1.48, "ωB97M-V on a cluster": 1.27}, "agreement": "The slab's 3 methods with dispersion agree on the sign, and span 0.17 eV, or 16% of r²SCAN+rVV10's value. RPBE, without dispersion, has the same sign as r²SCAN+rVV10.", "zero_point_term_to_add_eV": {"r²SCAN+rVV10": -0.06}}, {"quantity": "reverse barrier", "definition": "The energy of the saddle less that of the path's end.", "eV": {"r²SCAN+rVV10": 0.87, "HSE06-D3(BJ)": 0.93, "rev-vdW-DF2": 0.77, "RPBE": 0.85, "ωB97M-V on a cluster": 1.14}, "agreement": "The slab's 3 methods with dispersion span 0.16 eV, or 18% of r²SCAN+rVV10's value.", "zero_point_term_to_add_eV": {"r²SCAN+rVV10": -0.05}}, {"quantity": "adsorption energy", "definition": "The energy of the adsorbed complex less that of the reactants apart. It's negative where the gas binds, before it reacts. Only places near the reacting sites were searched.", "eV": {"r²SCAN+rVV10": -0.49, "HSE06-D3(BJ)": -0.46, "rev-vdW-DF2": -0.47, "RPBE": -0.24, "ωB97M-V on a cluster": -0.44}, "agreement": "The slab's 3 methods with dispersion agree on the sign, and span 0.03 eV, or 6% of r²SCAN+rVV10's value. RPBE, without dispersion, has the same sign as r²SCAN+rVV10.", "zero_point_term_to_add_eV": {"r²SCAN+rVV10": 0.11}}, {"quantity": "reaction energy", "definition": "The energy of the path's end less that of the reactants apart. It's negative where the step releases energy. The product is the minimum in which this path ends, and may not be the lowest.", "eV": {"r²SCAN+rVV10": 0.2, "HSE06-D3(BJ)": 0.31, "rev-vdW-DF2": 0.29, "RPBE": 0.64, "ωB97M-V on a cluster": 0.14}, "agreement": "The slab's 3 methods with dispersion agree on the sign, and span 0.11 eV, or 55% of r²SCAN+rVV10's value. RPBE, without dispersion, has the same sign as r²SCAN+rVV10.", "zero_point_term_to_add_eV": {"r²SCAN+rVV10": -0.01}}], "rate_constants": {"about": "log₁₀ of rates in s⁻¹ over one saddle at one site, by harmonic transition-state theory. Each takes its method's energies, and r²SCAN+rVV10's quantum vibrations of the atoms that the zero-point terms cover, with those under 50 cm⁻¹ raised to that. The spread is that of the methods with dispersion. It isn't the whole error, since tunnelling, other paths, anharmonic motion and the other atoms' entropy are left out. None is given where a barrier is too low for the theory, or from a molecule that the method binds by under 3kT. They haven't been checked against measurements, and aren't rates of growth or etching.", "tables": [{"of": "From the gas over the saddle. It's for a free site and an ideal gas at 1 Torr, and holds while adsorbed molecules mostly desorb again. None is given where they would mostly fill the site.", "rates": [{"celsius": 25, "log10_per_second": {"r²SCAN+rVV10": -14.8, "HSE06-D3(BJ)": -17.6, "rev-vdW-DF2": -14.7, "RPBE": -21.7, "ωB97M-V on a cluster": -18.1}, "spread_in_decades": 3.4}, {"celsius": 250, "log10_per_second": {"r²SCAN+rVV10": -7.6, "HSE06-D3(BJ)": -9.2, "rev-vdW-DF2": -7.5, "RPBE": -11.5, "ωB97M-V on a cluster": -9.5}, "spread_in_decades": 2.0}, {"celsius": 600, "log10_per_second": {"r²SCAN+rVV10": -3.6, "HSE06-D3(BJ)": -4.6, "rev-vdW-DF2": -3.6, "RPBE": -6.0, "ωB97M-V on a cluster": -4.7}, "spread_in_decades": 1.1}]}, {"of": "From the adsorbed complex over the saddle. The molecule can desorb instead, so this doesn't rank gases by how readily they react.", "rates": [{"celsius": 25, "log10_per_second": {"r²SCAN+rVV10": -11.4, "HSE06-D3(BJ)": -13.8, "rev-vdW-DF2": -11.0, "RPBE": -14.1, "ωB97M-V on a cluster": -14.0}, "spread_in_decades": 3.0}, {"celsius": 250, "log10_per_second": {"r²SCAN+rVV10": -1.2, "HSE06-D3(BJ)": -2.6, "rev-vdW-DF2": -1.0, "RPBE": null, "ωB97M-V on a cluster": -2.7}, "spread_in_decades": 1.7}, {"celsius": 600, "log10_per_second": {"r²SCAN+rVV10": 4.3, "HSE06-D3(BJ)": 3.4, "rev-vdW-DF2": 4.4, "RPBE": null, "ωB97M-V on a cluster": 3.4}, "spread_in_decades": 1.0}]}, {"of": "Backwards from the path's end over the saddle.", "rates": [{"celsius": 25, "log10_per_second": {"r²SCAN+rVV10": -1.6, "HSE06-D3(BJ)": -2.6, "rev-vdW-DF2": 0.1, "RPBE": -1.2, "ωB97M-V on a cluster": -6.1}, "spread_in_decades": 6.2}, {"celsius": 250, "log10_per_second": {"r²SCAN+rVV10": 4.4, "HSE06-D3(BJ)": 3.8, "rev-vdW-DF2": 5.3, "RPBE": 4.7, "ωB97M-V on a cluster": 1.9}, "spread_in_decades": 3.4}, {"celsius": 600, "log10_per_second": {"r²SCAN+rVV10": 7.6, "HSE06-D3(BJ)": 7.3, "rev-vdW-DF2": 8.2, "RPBE": 7.8, "ωB97M-V on a cluster": 6.1}, "spread_in_decades": 2.1}]}]}, "notes": ["A separate search over sites and conformers found no product of this equation alone that lies more than 0.05 eV below this path's."], "states": {"about": "All of these are r²SCAN+rVV10's, unless a key names another method. An atom's number is its place in the cell, and a bonded neighbour is any atom within about 1.3 times the sum of the covalent radii, which at a saddle can be a mere contact. Energies count from the surface before the step, with any arriving gas far away. An imaginary wavenumber is from DFT's curvature along a direction that the optimiser's model gave, so its size is roughly a lower limit. Stiff vibrations are the harmonic ones above 1300 cm⁻¹, of the atoms around the reacting bonds alone. A slab's gap and edges are those of the whole thin slab at its k-points, surface states and underside included, so they aren't the material's own. Those points omit Γ, so they can overstate even the slab's gap, and serve only to compare states. Where a molecule has no bound empty level, its LUMO is a state of its box. The dipole is the whole cell's, and is positive where its positive end is on top. Bader's charges are left out where their basins were doubtful, and on a slab with covalent bonds between like atoms, where their signs can mislead. Hirshfeld's are on another scale, and are usually several times smaller. ", "in_order": [{"state": "the surface before the step", "is": "a minimum", "lengths_Å": {"Ge46–Ge37": 2.47}, "stiff_vibrations_per_cm": [2058, 2073, 3761, 3799], "bonded_neighbours_Å": {"Ge37": "Ge52 2.43, Ge47 2.44, Ge46 2.47, Ge28 2.48", "Ge46": "O74 1.80, O72 1.81, Ge40 2.47, Ge37 2.47"}, "hirshfeld_charges_e": {"Ge37": 0.01, "Ge46": 0.3}, "gap_eV": {"r²SCAN+rVV10": 1.55, "HSE06-D3(BJ)": 1.88}, "band_edges_from_the_vacuum_eV": {"r²SCAN+rVV10": {"highest_filled": -4.83, "lowest_empty": -3.28}, "HSE06-D3(BJ)": {"highest_filled": -5.02, "lowest_empty": -3.14}}, "dipole_e_Å": -0.08}, {"state": "the arriving gas", "is": "a molecule of H₂O", "lengths_Å": {"O77–H78": 0.96}, "stiff_vibrations_per_cm": [1629, 3778, 3882], "bonded_neighbours_Å": {"O77": "H78 0.96, H79 0.96", "H78": "O77 0.96"}, "hirshfeld_charges_e": {"O77": -0.31, "H78": 0.15}, "homo_lumo_gap_eV": {"r²SCAN+rVV10": 7.19, "HSE06-D3(BJ)": 7.95}}, {"state": "the adsorbed complex", "is": "a minimum off the path, the lowest that was found with the gas whole, which may lie at another site", "energy_eV": -0.49, "lengths_Å": {"O77–H78": 0.98, "O77–H76": 1.78, "H78–O72": 1.81}, "stiff_vibrations_per_cm": [1639, 2066, 2076, 3355, 3505, 3733, 3836], "bonded_neighbours_Å": {"O72": "H73 0.97, Ge46 1.83", "H76": "O74 0.99", "O77": "H79 0.96, H78 0.98", "H78": "O77 0.98"}, "hirshfeld_charges_e": {"O72": -0.28, "H76": 0.1, "O77": -0.27, "H78": 0.12}, "gap_eV": {"r²SCAN+rVV10": 1.55, "HSE06-D3(BJ)": 1.89}, "dipole_e_Å": -0.05}, {"state": "the path's start", "is": "a minimum", "energy_eV": -0.25, "lengths_Å": {"Ge46–O77": 3.95, "Ge37–H78": 5.13, "O77–H78": 0.96, "Ge46–Ge37": 2.47}}, {"state": "the saddle", "is": "a saddle", "energy_eV": 1.07, "lengths_Å": {"Ge46–O77": 1.89, "Ge37–H78": 1.78, "O77–H78": 1.21, "Ge46–Ge37": 3.8}, "angles_deg": {"H78–O77–Ge46": 99, "Ge37–Ge46–O77": 50, "O77–H78–Ge37": 164, "Ge46–Ge37–H78": 29}, "imaginary_wavenumber_per_cm": 694, "stiff_vibrations_per_cm": [2044, 2051, 3681, 3709, 3773], "bonded_neighbours_Å": {"Ge37": "H78 1.78, Ge28 2.43, Ge47 2.43, Ge52 2.43", "Ge46": "O72 1.77, O74 1.78, O77 1.89, Ge40 2.48", "O77": "H79 0.97, H78 1.21, Ge46 1.89", "H78": "O77 1.21, Ge37 1.78"}, "hirshfeld_charges_e": {"Ge37": -0.05, "Ge46": 0.44, "O77": -0.18, "H78": 0.03}, "gap_eV": {"r²SCAN+rVV10": 1.39, "HSE06-D3(BJ)": 1.78}, "dipole_e_Å": -0.01}, {"state": "the path's end", "is": "a minimum", "energy_eV": 0.2, "lengths_Å": {"Ge46–O77": 1.79, "Ge37–H78": 1.52, "O77–H78": 2.44, "Ge46–Ge37": 3.89}, "stiff_vibrations_per_cm": [2078, 2085, 2120, 3749, 3766, 3767], "bonded_neighbours_Å": {"Ge37": "H78 1.52, Ge47 2.41, Ge28 2.41, Ge52 2.41", "Ge46": "O74 1.79, O77 1.79, O72 1.79, Ge40 2.47", "O77": "H79 0.97, Ge46 1.79", "H78": "Ge37 1.52"}, "hirshfeld_charges_e": {"Ge37": 0.05, "Ge46": 0.44, "O77": -0.29, "H78": -0.07}, "gap_eV": {"r²SCAN+rVV10": 1.5, "HSE06-D3(BJ)": 1.87}, "dipole_e_Å": -0.01}]}, "structures": {"about": "Positions in Å of the reacting groups and the atoms that hold them, with the vacuum along +z. The minima and saddles are r²SCAN+rVV10's. The slab is periodic in its plane, so two bonded atoms may be printed a cell apart.", "the path's start": "Ge28 2.04 8.06 11.70; Ge37 1.97 8.16 14.18; Ge40 6.04 8.17 14.15; Ge46 4.02 7.63 15.46; Ge47 1.96 10.50 14.86; Ge52 -0.04 6.99 14.91; O72 4.03 8.70 16.91; O74 4.02 6.13 16.49; O77 1.53 5.69 17.84; H78 1.39 4.75 17.98; H79 2.34 5.75 17.31", "the saddle": "Ge28 2.00 8.07 11.65; Ge37 2.14 8.04 14.08; Ge40 6.13 8.21 14.21; Ge46 5.13 7.37 16.31; Ge47 2.01 10.35 14.80; Ge52 0.04 7.05 14.78; O72 5.54 8.37 17.71; O74 5.65 5.75 16.87; O77 3.30 7.02 16.61; H78 2.88 7.25 15.49; H79 3.20 6.07 16.80", "the path's end": "Ge28 1.95 8.11 11.56; Ge37 2.00 8.16 13.96; Ge40 6.14 8.15 14.26; Ge46 5.01 7.40 16.32; Ge47 2.07 10.41 14.82; Ge52 0.11 6.94 14.84; O72 5.85 8.23 17.67; O74 5.37 5.72 16.82; O77 3.26 7.64 16.62; H78 3.34 7.46 14.19; H79 3.12 7.62 17.58"}, "run_times": ["relaxations with the learned potential PET-MAD and D3(BJ), 2 runs (73 to 76 atoms): 31 to 141 s each on 8 vCPUs (Intel Xeon).", "search for the lowest product with the learned potential PET-MAD and D3(BJ), 2 runs (76 to 79 atoms): 354 to 476 s each on 16 vCPUs (AMD EPYC).", "search for the step's paths with the learned potential PET-MAD and D3(BJ) (79 atoms): 2,036 s on 16 vCPUs (AMD EPYC).", "starts for a second search with the learned potential PET-MAD and D3(BJ) (79 atoms): 286 s on 8 vCPUs (AMD EPYC).", "searches for saddles and their ends with a learned potential, and not DFT (79 atoms): 63 s on one shared H100.", "single points on a second search's paths with the learned potential PET-MAD and D3(BJ) (79 atoms): 138 s on 4 vCPUs (AMD EPYC).", "first guesses at the step's saddles with the learned potential PET-MAD and D3(BJ) (79 atoms): 255 s on 16 vCPUs (AMD EPYC).", "relaxations with a learned potential, and not DFT (79 atoms): 37 s on one shared H100.", "checks of the proposed structures with the learned potential PET-MAD and D3(BJ) (79 atoms): 19 s on 8 vCPUs (AMD EPYC).", "single points of a molecule or a capped cluster in HSE06-D3(BJ), ωB97M-V, r²SCAN+rVV10, in a triple-zeta basis, in PySCF, 4 runs (22 to 25 atoms): 210 to 287 s each on 16 vCPUs (AMD EPYC, Intel Xeon).", "single points of a molecule or a capped cluster in HSE06-D3(BJ), ωB97M-V, r²SCAN+rVV10, in a triple-zeta basis, in PySCF (3 atoms): 12 s on 8 vCPUs (AMD EPYC)."]}